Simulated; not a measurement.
{"formula": "La2Si3O9", "space_group": "P6_3/m", "property": "electronic permittivity and Born charges", "method": {"name": "HSE06 perturbation theory, with the ions held, on the structure from r²SCAN", "program": "dft", "known_error": "In our tests of HSE06 on 19 crystals without moments, the electronic permittivity was typically 2% from the measured one, and at worst 35% too low."}, "notes": ["The indices and the reflectance, at normal incidence, hold well below the gap and above the vibrations, and the polarisability is by Clausius and Mossotti's relation. A single permittivity is a mean over directions, and the single index and the reflectance follow from the mean electronic permittivity. The principal indices are listed lowest first, and the birefringence is their spread.", "Tensors have x along a and y in the plane of a and b, and a Born tensor is that of the atom at its site's listed position, with a row for each direction of the field. An element's sites are numbered in the structure's order.", "The structure's stability wasn't tested in HSE06.", "The remaining notes are on the crystal's structure and ground state.", "The gap in r²SCAN is typically 20 to 30% too narrow, by our tests."], "caution": "The crystal's structure or ground state is in some doubt; see the notes after the results.", "values": {"electronic_permittivity": 2.86, "refractive_index": 1.69, "principal_refractive_indices": [1.683, 1.695, 1.695], "birefringence": 0.012, "reflectance_below_the_gap": 0.066, "electronic_polarisability_Å3_per_formula_unit": 18.5, "electronic_permittivity_tensor": [[2.87, 0, 0], [0, 2.87, 0], [0, 0, 2.83]], "born_charges_e": [{"site": "La", "mean": 4.0, "tensor": [[4.17, 0.05, 0], [-0.05, 4.17, 0], [0, 0, 3.66]]}, {"site": "Si", "mean": 3.3, "tensor": [[3.65, 0.01, 0], [0.05, 2.82, 0], [0, 0, 3.42]]}, {"site": "O1", "mean": -1.83, "tensor": [[-2.4, -0.72, 0], [-0.71, -1.9, 0], [0, 0, -1.2]]}, {"site": "O2", "mean": -2.07, "tensor": [[-2.11, -0.21, 0.55], [-0.2, -1.75, -0.53], [0.45, -0.58, -2.34]]}]}, "structure": {"cell": {"a": 6.786, "c": 10.161}, "sites": [["La", "4f", "1/3", "2/3", 0.0272], ["Si", "6h", 0.2738, 0.0398, 0.25], ["O", "6h", 0.0338, 0.7938, 0.25], ["O", "12i", 0.0419, 0.6362, 0.6175]], "relaxed_in": "r²SCAN", "starting_structure": "a calculated one from the Materials Project"}, "ground_state": {"method": "r²SCAN", "program": "dft", "energy_above_hull_meV_per_atom": 43, "magnetic_order": "none"}, "notes_on_the_results": {"notes": ["The remaining notes are on the crystal's structure and ground state.", "Learned potentials relaxed some other structures of this formula and put them higher, and DFT didn't calculate them, so one may still be lower."]}, "run_times": {"this_property": ["HSE06 single point (28 atoms, 18 k-points): 19 s on 16 vCPUs (AMD EPYC).", "HSE06 DFPT permittivity and Born charges with their ground state (28 atoms, 18 k-points): 5.5 min on 32 vCPUs (AMD EPYC).", "Together these used 3.0 vCPU-hours."]}}